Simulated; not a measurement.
{"series": "Loss of Cl from MCl3(OtBu) as a radical, in the gas", "what_changes": "the central atom, M", "about": "These values are gathered from the members' own records, and the series may have further members that aren't given here. A pair of members is compared in the methods that have both. The methods disagree on it if two put it in opposite orders, each by more than any stated margin, and it's otherwise too close to tell if one is within that margin. Signs are counted likewise. A percentage is null where the mean size is within the margin. Agreement between methods doesn't show that they're right.", "quantities": [{"quantity": "the reaction's enthalpy at 298 K, in kJ/mol", "methods_and_checks": [{"for": ["TiCl3(OtBu)", "ZrCl3(OtBu)", "HfCl3(OtBu)"], "about": "Single points, in Gaussian bases, on PBE0-D3(BJ) structures, with shared vibrational and spin–orbit terms. CCSD(T) is in a triple-zeta basis, with MP2's correction to quadruple zeta. A member may never have been made. The check that follows covers only the members that are marked as within it. On 30 measured transition metals' bond enthalpies (nearly all to F, Cl or methyl, and none of them to Zr or Hf), ωB97M-V is off by a mean of 18 kJ/mol (4.8%), and passes the marks that were set beforehand."}, {"for": ["SiCl3(OtBu)", "GeCl3(OtBu)", "SnCl3(OtBu)"], "about": "Single points, in Gaussian bases, on PBE0-D3(BJ) structures, with shared vibrational and spin–orbit terms. CCSD(T) is in a triple-zeta basis, with MP2's correction to quadruple zeta. A member may never have been made. The check that follows covers only the members that are marked as within it. On 36 measured main-group bond enthalpies (nearly all to H, halogens or alkyls, and none of them to Ga or In), ωB97M-V is off by a mean of 10 kJ/mol (3.1%), and passes the marks that were set beforehand."}], "members": [{"member": "TiCl3(OtBu)", "note": "It's within the check.", "ωB97M-V": 373.0, "PBE0-D3(BJ)": 387.9, "r²SCAN-D4": 420.5, "ωB97M(2)": 395.9, "CCSD(T)": 392.5}, {"member": "ZrCl3(OtBu)", "ωB97M-V": 487.2, "PBE0-D3(BJ)": 485.0, "r²SCAN-D4": 490.8, "ωB97M(2)": 485.7, "CCSD(T)": 482.0}, {"member": "HfCl3(OtBu)", "ωB97M-V": 513.5, "PBE0-D3(BJ)": 507.4, "r²SCAN-D4": 511.6, "ωB97M(2)": 510.8, "CCSD(T)": 510.1}, {"member": "SiCl3(OtBu)", "note": "It's within the check.", "ωB97M-V": 476.3, "PBE0-D3(BJ)": 455.8, "r²SCAN-D4": 454.2, "ωB97M(2)": 470.4, "CCSD(T)": 465.0}, {"member": "GeCl3(OtBu)", "note": "It's within the check.", "ωB97M-V": 376.4, "PBE0-D3(BJ)": 370.3, "r²SCAN-D4": 366.3, "ωB97M(2)": 382.0, "CCSD(T)": 379.7}, {"member": "SnCl3(OtBu)", "note": "It's within the check.", "ωB97M-V": 355.3, "PBE0-D3(BJ)": 346.1, "r²SCAN-D4": 343.2, "ωB97M(2)": 357.2, "CCSD(T)": 351.9}], "agreement": {"margin": 4.0, "all methods": {"on_each_member's_sign": {"agree": 6, "disagree": 0}, "on_each_pair's_order": {"agree": 14, "disagree": 0, "too_close_to_tell": 1}}, "PBE0-D3(BJ) against ωB97M-V": {"on_each_member's_sign": {"agree": 6, "disagree": 0}, "on_each_pair's_order": {"agree": 14, "disagree": 0, "too_close_to_tell": 1}, "mean_difference": -4.87, "mean_absolute_difference_as_percent_of_the_mean_size": 2.3, "mean_absolute_difference_in_changes_between_members_as_percent_of_their_mean_size": 16.1}, "r²SCAN-D4 against ωB97M-V": {"on_each_member's_sign": {"agree": 6, "disagree": 0}, "on_each_pair's_order": {"agree": 14, "disagree": 0, "too_close_to_tell": 1}, "mean_difference": 0.817, "mean_absolute_difference_as_percent_of_the_mean_size": 3.8, "mean_absolute_difference_in_changes_between_members_as_percent_of_their_mean_size": 32.7}, "ωB97M(2) against ωB97M-V": {"on_each_member's_sign": {"agree": 6, "disagree": 0}, "on_each_pair's_order": {"agree": 14, "disagree": 0, "too_close_to_tell": 1}, "mean_difference": 3.38, "mean_absolute_difference_as_percent_of_the_mean_size": 1.6, "mean_absolute_difference_in_changes_between_members_as_percent_of_their_mean_size": 14.0}, "CCSD(T) against ωB97M-V": {"on_each_member's_sign": {"agree": 6, "disagree": 0}, "on_each_pair's_order": {"agree": 14, "disagree": 0, "too_close_to_tell": 1}, "mean_difference": -0.0833, "mean_absolute_difference_as_percent_of_the_mean_size": 1.8, "mean_absolute_difference_in_changes_between_members_as_percent_of_their_mean_size": 14.6}}}, {"quantity": "the length of the bond that breaks, in Å", "methods_and_checks": ["Relaxed in PBE0-D3(BJ), in the DFT code. On 33 measured gas-phase bond lengths, PBE0-D3(BJ) is off by a mean of 0.009 Å (0.5%), and passes the marks that were set beforehand."], "members": [{"member": "TiCl3(OtBu)", "PBE0-D3(BJ)": 2.193}, {"member": "ZrCl3(OtBu)", "PBE0-D3(BJ)": 2.347}, {"member": "HfCl3(OtBu)", "PBE0-D3(BJ)": 2.329}, {"member": "SiCl3(OtBu)", "PBE0-D3(BJ)": 2.039}, {"member": "GeCl3(OtBu)", "PBE0-D3(BJ)": 2.13}, {"member": "SnCl3(OtBu)", "PBE0-D3(BJ)": 2.307}]}]}